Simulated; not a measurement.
{"formula": "C11H7ClFN3O", "space_group": "Cc", "property": "refractive index and optical absorption", "method": {"name": "r²SCAN+rVV10 by independent particles, moved to HSE06's gap, without excitons, local fields, phonons or spin–orbit coupling", "program": "dft", "known_error": "In our tests on three crystals of molecules or rare-gas atoms the refractive index was 6 to 9% too high, partly because their relaxed cells are denser than the measured ones."}, "notes": ["Local fields, which are strong in a molecule or a molecular ion, would lower the index most along its bonds, and can halve the birefringence, though they hardly changed a carbonate's.", "The onsets rest on HSE06's gap, which is too narrow in such crystals, and leave out excitons, which lower a real edge and so take back much of that error, or reverse it. In our two tests, that gap lay 0.3 and 0.4 eV above the measured edge of absorption.", "The remaining notes are on the crystal's structure and ground state.", "In a crystal of molecules, the gap in r²SCAN+rVV10 was typically 35 to 45% narrower than by G₀W₀ in our tests."], "values": {"refractive_index_at_long_wavelengths": 1.84, "electronic_permittivity": 3.37, "refractive_index_at_589_nm": 1.91, "refractive_index_at_589_nm_by_polarisation": {"along b": 1.69, "at 43° from a": 1.92, "at 32° from c": 2.1}, "birefringence_at_long_wavelengths": 0.358, "birefringence_at_589_nm": 0.407, "abbe_number": 13, "onset_of_direct_absorption_at_1_per_μm_eV": 3.31, "onset_above_band_gap_eV": 0.01, "onset_of_direct_absorption_at_10_per_μm_eV": 3.41, "direct_absorption_at_589_nm_per_μm": 0, "efficiency_of_an_ideal_solar_cell_0.5_μm_thick_by_direct_absorption_percent": 2.0}, "structure": {"cell": {"a": 18.571, "b": 3.741, "c": 14.762, "beta": 100.84}, "sites": [["C", "4a", 0, -0.0003, 0], ["C", "4a", 0.0082, 0.0204, 0.3487], ["C", "4a", 0.1623, 0.3999, 0.0653], ["C", "4a", 0.1696, 0.3388, 0.1587], ["C", "4a", 0.2175, 0.2773, 0.0222], ["C", "4a", 0.2294, 0.1641, 0.2092], ["C", "4a", 0.2794, 0.0965, 0.0699], ["C", "4a", 0.2841, 0.0427, 0.1647], ["C", "4a", 0.3954, 0.2007, 0.553], ["C", "4a", 0.4343, 0.3131, 0.4775], ["C", "4a", 0.4421, 0.3339, 0.3259], ["H", "4a", 0.0223, 0.0659, 0.5715], ["H", "4a", 0.0376, 0.1044, 0.2954], ["H", "4a", 0.1164, 0.4547, 0.5258], ["H", "4a", 0.2333, 0.1205, 0.2823], ["H", "4a", 0.3304, 0.1027, 0.7025], ["H", "4a", 0.32, 0.0032, 0.9512], ["H", "4a", 0.4198, 0.2699, 0.2546], ["O", "4a", 0.4208, 0.2657, 0.6341], ["N", "4a", 0.0369, 0.1053, 0.4356], ["N", "4a", 0.3315, 0.0262, 0.5209], ["N", "4a", 0.405, 0.2308, 0.3901], ["Cl", "4a", 0.2085, 0.3572, 0.9049], ["F", "4a", 0.1161, 0.4589, 0.2018]], "relaxed_in": "r²SCAN+rVV10", "starting_structure": "a measured one from the Crystallography Open Database"}, "ground_state": {"method": "r²SCAN+rVV10", "program": "dft", "energy_above_hull_meV_per_atom": 317, "magnetic_order": "none"}, "notes_on_the_results": {"notes": ["Every transition is moved up by 0.79 eV, which makes the least direct gap 3.30 eV, as in HSE06. That is also its band gap.", "The transition across r²SCAN+rVV10's least direct gap, at Γ, is weak: its Kane energy 2|p|²/m is 0.17 eV, as a mean over polarisations. The first transition at that point whose mean Kane energy is 1 eV or more lies 1.27 eV higher.", "Some polarisation reaches 1 per μm at 3.30 eV, and at 3.97 eV all of them do, a spread of 0.68 eV. The first polarisation lies along b and the last nearly perpendicular to the ab plane, 90° apart. In between, the strongest absorption falls back to 0.01 per μm, at 3.79 eV.", "Up to 10 eV, the mean ε₂, smoothed by 0.1 eV, has 9 peaks, of which the lowest in energy and the most prominent are 1.9 at 3.6 eV, 3.7 at 5.1 eV, 2.8 at 6.7 eV and 2.5 at 7.4 eV."]}, "run_times": {"this_property": ["HSE06 single point with band energies (48 atoms, 24 k-points, bands at 3 k-points): 40 s on 32 vCPUs (Intel Xeon).", "r²SCAN+rVV10 single point with independent-particle optics (48 atoms, 40 k-points, 206 bands, k·p interpolation between the k-points): 49 s on 16 vCPUs (Intel Xeon).", "r²SCAN+rVV10 single point with independent-particle optics (48 atoms, 40 k-points, 1 k-point for the optics, 69 empty bands): 54 s on 16 vCPUs (Intel Xeon).", "Together these used 49 vCPU-minutes."]}}